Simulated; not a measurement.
{"formula": "CuCr2O7·2H2O", "space_group": "P2_1/c", "property": "band gap", "method": {"name": "HSE06, without phonons or spin–orbit coupling", "program": "dft", "known_error": "In our tests on nine magnetic oxides of copper, HSE06's gap was always wider than the measured one, by 1.4 eV on average."}, "notes": ["The least direct gap is taken within one spin.", "HSE06's band edges were sought on its k-mesh, at points where the ground state's bands lie at or near their edges, and where its own levels pointed to a narrower gap. So a place that symmetry doesn't fix is usually taken from those bands, and is only rough.", "Excitations within a partly filled d shell can absorb light far below this gap.", "Coordinates of k are in the reciprocal axes of the conventional cell.", "The remaining notes are on the crystal's structure and ground state.", "r²SCAN+rVV10 can choose the wrong magnetic order, or give one to a crystal that really has none."], "caution": "The crystal's structure or ground state is in some doubt; see the notes after the results.", "structure": {"cell": {"a": 7.214, "b": 7.464, "c": 13.065, "beta": 106.54}, "sites": [["Cu", "4e", 0.175, 0.1351, 0.3811], ["Cr", "4e", 0.2927, 0.5129, 0.2818], ["Cr", "4e", 0.3227, 0.7477, 0.4876], ["O", "4e", 0.151, 0.124, 0.8252], ["O", "4e", 0.1505, 0.6052, 0.9309], ["O", "4e", 0.1585, 0.6313, 0.1871], ["O", "4e", 0.1755, 0.2219, 0.5216], ["O", "4e", 0.1948, 0.046, 0.2438], ["O", "4e", 0.2287, 0.5921, 0.5396], ["O", "4e", 0.4115, 0.6512, 0.3892], ["O", "4e", 0.452, 0.0924, 0.7437], ["O", "4e", 0.5019, 0.6609, 0.0723], ["H", "4e", 0.0636, 0.1807, 0.5439], ["H", "4e", 0.0943, 0.5429, 0.7131], ["H", "4e", 0.1852, 0.148, 0.0312], ["H", "4e", 0.3203, -0.01, 0.2484]], "relaxed_in": "r²SCAN+rVV10", "starting_structure": "a measured one from the Crystallography Open Database"}, "values": {"band_gap_eV": 3.44, "gap_type": "indirect", "valence_top_at": "near k = (0.5, 0.17, 0)", "conduction_bottom_at": "zone-boundary point k = (0, 0.5, 0)", "least_direct_gap_eV": 3.51, "least_direct_gap_at": "zone-boundary point k = (0.5, 0.5, 0)", "sizes_of_the_largest_moments_within_atomic_spheres_μB": {"Cu": 0.78}}, "ground_state": {"method": "r²SCAN+rVV10", "program": "dft", "energy_above_hull_meV_per_atom": 0, "band_gap_eV": 1.35, "magnetic_order": "ferromagnetic", "kind_of_order_is_decided_in_this_method": false}, "notes_on_the_results": {"notes": ["Both edges belong to the minority spin.", "The remaining notes are on the crystal's structure and ground state.", "Its volume ends 7% smaller than in the measured structure from which it began. The calculation leaves out thermal and zero-point expansion.", "The magnetic order is undecided, since the lowest states are too close to rank with confidence."]}, "run_times": {"this_property": ["HSE06 single point with band energies (64 atoms, 12 k-points, bands at 8 k-points, spin-polarised): 2.0 min on 32 vCPUs (AMD EPYC)."]}}